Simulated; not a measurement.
{"formula": "Ta2V3Mn", "space_group": "P6_3/mmc", "property": "relaxed structure and formation energy", "method": {"name": "r²SCAN", "program": "dft", "known_error": "On alloys and other crystals with few anions or none in our tests, it missed measured formation enthalpies by 0.05 eV per atom and volumes by 1.5% on average. Its competing phases and elements may have used any of our builds. Put on one zero, their energies agreed within 0.13 meV per atom in nine of ten, but about one magnetic run in fifty ended in another state."}, "notes": ["A learned potential took the relaxation's first steps, and DFT finished it. No distortion of lower symmetry was looked for, except any that an order of spins or orbitals brings, so the crystal may be unstable against one.", "The values with spin–orbit coupling rest on a further run, with no atom moved. All the others leave it out.", "The hull is built from a list of measured and predicted phases of these elements, in the same method. Most of those were relaxed by a learned potential and then loosely by DFT, which in a few left the potential's cell as it was.", "In our tests the cohesive energies of 22 transition metals missed by 0.4 eV per atom on average, and a compound carries its elements' errors in proportion.", "The states at the Fermi level are averaged over about 0.1 eV.", "The formation energy is relative to bcc Ta, bcc V and antiferromagnetic δ-Mn (lower in r²SCAN than its usual form)."], "structure": {"cell": {"a": 5.045, "c": 7.862}, "sites": [["Ta", "4f", "1/3", "2/3", 0.0594], ["V", "6h", 0.8332, 0.6664, 0.25], ["Mn", "2a", 0, 0, 0]], "relaxed_in": "r²SCAN", "before_relaxation": {"source": "a calculated one from the Open Quantum Materials Database", "space_group": "P6_3/mmc", "cell": {"a": 5.035, "c": 7.916}, "sites": [["Ta", "4f", "1/3", "2/3", 0.0589], ["V", "6h", 0.8329, 0.6658, 0.25], ["Mn", "2a", 0, 0, 0]]}}, "values": {"formation_energy_eV_per_atom": -0.17, "energy_above_hull_meV_per_atom": 21, "cohesive_energy_eV_per_atom": 5.7, "band_gap_eV": 0.0, "states_at_fermi_level_per_eV_per_atom": 0.41, "unenhanced_sommerfeld_coefficient_mJ_per_K2_per_mol_of_atoms": 0.96, "density_g_per_cm3": 10.92, "volume_Å3_per_atom": 14.44, "magnetic_order": "none", "formation_energy_with_spin_orbit_eV_per_atom": -0.173, "band_gap_with_spin_orbit_eV": 0.0, "states_at_fermi_level_with_spin_orbit_per_eV_per_atom": 0.41, "dimensions_of_bonding": 3, "is_polar": false, "nearest_neighbours_Å": {"V–Mn": 2.45, "Ta–V": 2.83}, "neighbours": {"Ta": "9 V (3 at 2.83 and 6 at 2.93 Å), 3 Mn at 2.95 Å and 4 Ta (1 at 3.00 and 3 at 3.06 Å)", "V": "2 Mn at 2.45 Å, 4 V at 2.52 Å and 6 Ta (2 at 2.83 and 4 at 2.93 Å) [icosahedron]", "Mn": "6 V at 2.45 Å and 6 Ta at 2.95 Å [icosahedron]"}, "shortest_distances_of_other_pairs_Å": {"Mn–Mn": 3.93}, "lowest_mixture_of_other_formulas": [{"formula": "TaV2", "space_group": "P6_3/mmc", "share_of_atoms": 0.5, "formation_energy_eV_per_atom": -0.136, "structure_is_by_analogy": true}, {"formula": "TaVMn", "space_group": "Imma", "share_of_atoms": 0.5, "formation_energy_eV_per_atom": -0.171, "structure_is_from": "Alexandria"}], "energy_above_that_mixture_meV_per_atom": -17}, "notes_on_the_results": {"notes": ["The crystal lies 21 meV per atom above another structure of this formula, one from the Materials Project in space group R-3m. That structure has a formation energy of −0.191 eV per atom and 14.4 Å³ per atom, and is listed with 6 atoms in its primitive cell. On its own mesh of k-points, that structure's gap is zero in r²SCAN.", "The TaV₂ in the mixture lies 15 meV per atom below a measured form, which is in space group Fd-3m (COD 1527465).", "No lower state came from starting with parallel or opposed spins."]}, "run_times": {"relaxation_and_ground_state": ["The learned potential PET-OMat, first guess at the structure, which DFT may not use (12 atoms): 10 s on 4 vCPUs (AMD EPYC).", "r²SCAN single point, 11 runs (12 atoms): from 7 s (245 k-points, light settings) to 45 s (245 k-points, spin-polarised, light settings) on 4 vCPUs (Intel Xeon), summing to 4.1 min.", "r²SCAN single point, 7 runs (spin-polarised, light settings): from 33 s (12 atoms, 245 k-points) to 63 s (24 atoms, 120 k-points) on 16 vCPUs (Intel Xeon), summing to 5.3 min.", "r²SCAN relaxation, 7 runs: from 10 s (12 atoms, 320 k-points, 5 steps) to 75 s (24 atoms, 90 k-points, spin-polarised, 9 steps) on 16 vCPUs (Intel Xeon), summing to 3.8 min.", "r²SCAN single point, 2 runs (12 atoms, spin-polarised, light settings): 46 s (245 k-points) and 57 s (240 k-points) on 4 vCPUs (Intel Xeon).", "r²SCAN single point with band energies (12 atoms, 320 k-points, bands at 129 k-points): 7 s on 16 vCPUs (Intel Xeon).", "r²SCAN single point with density of states (12 atoms, 144 k-points, 1,152-point k-mesh for the density of states): 23 s on 4 vCPUs (Intel Xeon).", "r²SCAN+SOC single point with density of states (12 atoms, 144 k-points, 1,152-point k-mesh for the density of states): 25 s on 16 vCPUs (Intel Xeon).", "Together these used 3.0 vCPU-hours."]}}